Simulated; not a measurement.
{"formula": "NiPt4CuGa2", "space_group": "P4/mmm", "property": "electric field gradients and quadrupole couplings", "method": {"name": "r²SCAN", "program": "our DFT code", "known_error": "These runs use our DFT code's usual PAW data, as the ground state did."}, "notes": ["The gradients are for atoms at rest. Vzz is the tensor's principal value of largest size. A coupling is the size of eQVzz/h, for the isotope's tabulated quadrupole moment Q (Stone, IAEA, INDC(NDS)-0833, 2021). A site's number counts its element's sites in the structure's order.", "Spin–orbit coupling is left out, which can move the gradients at and beside Pt. In our tests it moved some heavy elements' by next to nothing, and Bi's in Bi₂Se₃ by over half.", "We haven't compared a gradient at Pt with measurement, so the known error doesn't cover it.", "The gradients are those of the magnetic state, whose order, uneven filling of the orbitals or slight distortion can give a site a gradient or an asymmetry that the structure's symmetry forbids. Where it makes a site's atoms differ, the largest is given. An NQR line leaves out the hyperfine field of that order, which would split it.", "The remaining notes are on the crystal's structure and ground state.", "r²SCAN can give a metal moments that are too large, or that the real one lacks, and can choose the wrong order."], "caution": "Some of these results are doubtful; see the notes after them.", "values": {"sites": {"Ni": {"Vzz_1e21_V_per_m2": 2.72, "asymmetry": 0.0, "isotope": "61Ni", "quadrupole_coupling_size_MHz": 10.6, "highest_NQR_line_MHz": 5.32}, "Pt": {"Vzz_1e21_V_per_m2": -11.2, "asymmetry": 0.09, "Vzz_axis": "along c (towards a neighbouring Pt)"}, "Cu": {"Vzz_1e21_V_per_m2": 0.9, "asymmetry": 0.0, "isotope": "63Cu", "quadrupole_coupling_size_MHz": 4.79, "highest_NQR_line_MHz": 2.39}, "Ga1": {"Vzz_1e21_V_per_m2": 0.04, "asymmetry": 0.0, "isotope": "69Ga", "quadrupole_coupling_size_MHz": 0.178, "highest_NQR_line_MHz": 0.089}, "Ga2": {"Vzz_1e21_V_per_m2": 1.04, "asymmetry": 0.0, "isotope": "69Ga", "quadrupole_coupling_size_MHz": 4.28, "highest_NQR_line_MHz": 2.14}}}, "structure": {"cell": {"a": 4.44, "c": 5.635}, "sites": [["Ni", "1a", 0, 0, 0], ["Pt", "4i", 0, 0.5, 0.2472], ["Cu", "1d", 0.5, 0.5, 0.5], ["Ga", "1b", 0, 0, 0.5], ["Ga", "1c", 0.5, 0.5, 0]], "relaxed_in": "r²SCAN", "starting_structure": "a calculated one from the Open Quantum Materials Database"}, "ground_state": {"method": "r²SCAN", "program": "our DFT code", "energy_above_hull_meV_per_atom": 46, "magnetic_order": "antiferromagnetic"}, "notes_on_the_results": {"notes": ["By Löwdin's projections in our DFT code, Pt's d orbitals hold 9.10 electrons, and dxy + dx²−y² − (dxz + dyz)/2 − dz² is +0.06, with z along the axis of Vzz. These counts move charge from anions to cations, so they compare only between sites with like neighbours, and to about 0.03 electron. A positive imbalance makes Vzz more positive, but uneven p orbitals, which aren't counted, often outweigh it.", "The gradient at Pt is what is left of large parts that cancel.", "The gradient at Ni is less sure than the known error says. In our repeats of gradients over 0.3 × 10²¹ V/m² that passed our other checks, our DFT code's and VASP's sizes differed by over a quarter at 17 of 48 sites of Ni, against 4% of the sites of most other elements.", "At Ni, Cu, Ga1 and Ga2, a coarser mesh of k-points may change the gradient by up to a quarter, or by 0.04 × 10²¹ V/m² where it is small."]}, "run_times": {"this_property": ["Our DFT code, r²SCAN single point with electric field gradients, 3 runs (16 atoms, 784 k-points, spin-polarised): 71 to 90 s each on 16 vCPUs (Intel Xeon), summing to 3.9 min.", "Our DFT code, r²SCAN search for the lowest filling of the orbitals with electric field gradients (16 atoms, 784 k-points, spin-polarised): 87 s on 16 vCPUs (Intel Xeon).", "Our DFT code, r²SCAN single point with electric field gradients on a coarser k-mesh as a check (16 atoms, 384 k-points, spin-polarised): 2.6 min on 4 vCPUs (Intel Xeon).", "Our DFT code, r²SCAN single point (16 atoms, 384 k-points, spin-polarised): 34 s on 16 vCPUs (AMD EPYC).", "Together these used 1.8 vCPU-hours."]}}